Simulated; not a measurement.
{"step": "Ru(tmm)(CO)2* → Ru(tmm)(CO)* + CO*", "abbreviations": {"tmm": "trimethylenemethane, C4H6"}, "face": "Ru(10-11)", "about": "Part of a network of reactions for the thermal atomic layer deposition of Ru on itself. The slab was cut from the crystal at rev-vdW-DF2's lattice (a = 2.711, c = 4.276 Å), and is 6.5 Å thick, with its lowest 50% of atoms held. In rev-vdW-DF2 its surface energy is 10% above that of the lowest face that was tried, (0001). In rev-vdW-DF2's tests of this slab with Cl, CO and an adatom, a finer k-mesh than the energies' moved an energy of adsorption by up to 0.02 eV (1.0%), a wider cell (where the site was the same) by 0.008 eV (0.4%), and more held layers by 0.09 eV (4.8%), where the percentages are of those energies' mean size.", "method": "Plane-wave PAW DFT in our DFT code. rev-vdW-DF2 made the structures and vibrations, from starts that learned potentials proposed, and r²SCAN+rVV10, optB88-vdW and RPBE are single points on those structures. optB88-vdW is close kin to rev-vdW-DF2, so their agreement shows little, and RPBE has no dispersion, so it binds large fragments too weakly. A star marks what is adsorbed. Each fragment is alone in its cell on a clean face, where a film that grows is crowded and rough. Energies are electronic, with no zero-point energy unless they say so. The slab is Ru56, with its lowest 28 atoms held, in a cell of 0.93 nm² by 25 Å, with a dipole correction. Its k-mesh is 2×2 shifted for structures and 3×3 for energies, which are extrapolated from a Gaussian smearing of 0.2 eV. Each energy had a search for lower electronic states. rev-vdW-DF2's also tested for a magnet, and the other methods have spin only where it found one. Wavenumbers are with the slab held still, so by the reduced mass the stretch of a bond to one of its atoms is too low, by up to about half where that atom is much the lighter. Reactants and products are each at their lowest found, and apart, from runs that aren't among those timed here. Atoms count as bonded within 1.22 times the sum of their covalent radii plus 0.1 Å, and hollows of different stacking aren't told apart.", "search": "The learned potential PET-MAD began 18 scans and 40 guesses with the bonds half made, and refined the lowest, which it also tried at 24 other places. Another learned potential climbed from 32 copies of the lowest tops. DFT tried 3 of the lowest paths, and a lower one may exist. Moves between sites and conformers are taken to be faster than the step. One calculator jumped between all these structures, which is the likely cause of any warning on its trajectory's energy.", "known_errors": ["Against 15 barriers of small molecules on Ru, Rh, Ir and NiAl, derived from measurements (three are those of functionals that match molecular beams, one of them RPBE), the mean absolute error was 0.41 eV (46% of the mean size) in rev-vdW-DF2, 0.50 (55%) in r²SCAN+rVV10, 0.35 (39%) in optB88-vdW and 0.16 (18%) in RPBE. On average rev-vdW-DF2 put the 7 from the gas 0.56 eV (77%) too low, the 5 splittings on the surface 0.29 eV (31%) too low and the 3 recombinations 0.28 eV (22%) too high. In rev-vdW-DF2, 29 differences between them of over 0.2 eV (0.87 on average) were 58% off, and 86% had the right sign. So rev-vdW-DF2 missed our pass mark (0.2 eV and 25%, with differences under 50% off and 85% right in sign). RPBE met it. Trends between faces are barely tested. No measured case had a halogen, a precursor or a large ligand, or was on Mo or a silicide.", "In all 26 whole reactions that were checked against tabulated enthalpies (of metal halides, carbonyls and RuO₄), all four methods put the way from the gaseous precursor to the film too far uphill, by a mean 1.6 to 1.9 eV a molecule (47% to 57% of the mean size). Their spread doesn't show this error, and how it's shared among the steps is unknown.", "A random 162 steps were searched again on PET-MAD alone, about three times as hard and from another seed. In rev-vdW-DF2 its top was over 0.1 eV lower (about 14% of a typical barrier) in 24, and that much higher in 11. Only 10 of the lower ones were converged saddles that lead to the products, and those were at most 0.5 eV lower.", "As a test of the program alone, VASP made r²SCAN+rVV10 single points on the same structures for 1099 steps of smaller fragments without spin. Its barriers differed from our DFT code's by a mean 0.004 eV (0.6% of their mean size), and by at most 0.03."], "outcome": "The top is a saddle that was converged on DFT's forces, with a negative curvature along its mode. DFT relaxations from its two sides gave the structures before and after it. Those could stop at 0.05 eV/Å, so either may be a shelf and no true minimum.", "top_above_the_reactants_eV": {"rev-vdW-DF2": 0.36, "r²SCAN+rVV10": 0.45, "optB88-vdW": 0.26, "RPBE": 0.05, "range": "0.40 eV, 143% of their mean size (0.19 eV without RPBE)"}, "reaction_energy_eV": {"rev-vdW-DF2": -0.38, "r²SCAN+rVV10": -0.39, "optB88-vdW": -0.32, "RPBE": -0.53, "range": "0.21 eV, 52% of their mean size (0.07 eV without RPBE)", "signs": "agree"}, "rates": {"about": "By transition-state theory, at kT/h over the highest in free energy of the top and the two sides, with no tunnelling, diffusion or count of equivalent paths. Where two fragments meet, a constant is per site, and is to be multiplied by both coverages. The adsorbate's atoms vibrate harmonically on a rigid slab, with imaginary modes and those under 50 cm⁻¹ raised to that, which understates the entropy of what is loosely bound.", "°C": [200, 300, 400], "forward": {"rev-vdW-DF2_zero_point_change_to_the_top_eV": -0.02, "rev-vdW-DF2_prefactor_over_the_top_at_300_°C_per_s": "4.4e+13", "log10_rate_constant_per_s": {"rev-vdW-DF2": [10.0, 10.7, 11.2], "r²SCAN+rVV10": [9.0, 9.9, 10.5], "optB88-vdW": [11.0, 11.5, 11.9], "RPBE": [13.0, 13.1, 13.1], "range": [4.0, 3.2, 2.6], "range_without_RPBE": [2.0, 1.6, 1.4]}}, "backward": {"rev-vdW-DF2_zero_point_change_to_the_top_eV": 0.02, "rev-vdW-DF2_prefactor_over_the_top_at_300_°C_per_s": "2.4e+13", "log10_rate_constant_per_s": {"rev-vdW-DF2": [5.3, 6.7, 7.7], "r²SCAN+rVV10": [4.2, 5.8, 6.9], "optB88-vdW": [6.9, 8.1, 8.9], "RPBE": [6.7, 7.8, 8.5], "range": [2.7, 2.3, 2.0], "range_without_RPBE": [2.7, 2.3, 2.0]}}}, "in_rev-vdW-DF2": {"apart": {"Ru(tmm)(CO)2*": "Ru to 4 Ru; C to 1 Ru (×3); C to 2 Ru; O to 2 Ru", "Ru(tmm)(CO)*": "Ru to 4 Ru; C to 2 Ru (×3); C to 1 Ru", "CO*": "C to 4 Ru"}, "along_the_path": {"before": {"eV_against_the_top_on_the_structures_mesh": -0.08, "parting_Ru1–C12_Å": 2.06, "bonded": "Ru to 4 Ru; C to 1 Ru (×3); C to 2 Ru"}, "top": {"eV_against_the_top_on_the_structures_mesh": 0.0, "parting_Ru1–C12_Å": 2.41, "bonded": "Ru to 4 Ru; C to 1 Ru (×3); C to 2 Ru"}, "after": {"eV_against_the_top_on_the_structures_mesh": -0.39, "parting_Ru1–C12_Å": 3.15, "bonded": "Ru to 5 Ru; C to 1 Ru (×3); C to 4 Ru; C to 2 Ru"}}, "at_the_top": {"bonds_to_the_slab_Å": {"Ru1–Ru(s)": [2.38, 2.55, 2.67, 2.85], "C2–Ru(s)": [2.18], "C6–Ru(s)": [2.16], "C12–Ru(s)": [2.07, 2.08], "C14–Ru(s)": [1.99]}, "own_bonds_Å": {"C2–C5": 1.44, "C5–C6": 1.45, "Ru1–C9": 2.11, "C5–C9": 1.47, "Ru1–C12": 2.41, "C12–O13": 1.21, "Ru1–C14": 2.08, "C14–O15": 1.19}, "bader_charge_e": -0.95, "bader_charges_e": {"Ru1": 0.39, "C2": -0.17, "C5": -0.03, "C6": -0.17, "C9": -0.2, "C12": 0.57, "O13": -1.09, "C14": 0.62, "O15": -1.09}, "work_function_eV": {"clean": 5.2, "with_it": 5.04}, "d_band_centre_of_the_bonded_atoms_when_clean_eV": -1.38, "largest_move_of_a_slab_atom_Å": 0.15, "wavenumbers_cm-1": "127i 47 55 79 90 117 140 153 166 189 201 283 301 319 347 355 368 393 397 431 450 588 604 634 679 835 875 884 976 989 1010 1021 1272 1294 1391 1403 1417 1633 1716 2916 2953 2962 3003 3037 3046", "structure_Å": "Ru1 0.00 0.00 1.59; C2 3.67 -0.16 2.20; H3 3.44 -1.13 2.67; H4 4.74 0.09 2.27; C5 2.75 0.92 2.44; C6 3.18 2.29 2.21; H7 2.55 3.06 2.69; H8 4.25 2.46 2.39; C9 1.43 0.64 3.00; H10 0.98 1.50 3.51; H11 1.43 -0.27 3.64; C12 -0.38 -2.36 1.34; O13 -0.32 -2.91 2.41; C14 -2.03 0.33 1.91; O15 -2.62 0.13 2.93; Ru(s) 0.77 -1.62 -0.22; Ru(s) 0.74 1.26 -0.29; Ru(s) -1.89 -1.57 0.14; Ru(s) -1.87 1.23 0.14; Ru(s) 2.99 -0.20 0.14; Ru(s) 3.01 2.56 0.08"}}, "run_times": ["a search for a fragment's poses with the learned potential PET-MAD (71 atoms): 1,087 s on 16 vCPUs (Intel Xeon).", "a search for a step's saddles with the learned potential PET-MAD (71 atoms): 1,467 s on 16 vCPUs (AMD EPYC).", "rev-vdW-DF2 search for a saddle and its ends in our DFT code, with the learned potential PET-MAD choosing the steps, 2 runs (71 atoms): 482 to 1,264 s each on 16 vCPUs (AMD EPYC).", "rev-vdW-DF2 relaxation of a slab in our DFT code (56 atoms): 27 s on 16 vCPUs (AMD EPYC).", "rev-vdW-DF2 single point on a slab in our DFT code, with a search for lower electronic states, 3 runs (56 to 71 atoms): 19 to 386 s each on 16 vCPUs (AMD EPYC).", "r²SCAN+rVV10 single point on a slab in our DFT code, with a search for lower electronic states, 2 runs (56 to 71 atoms): 107 to 245 s each on 16 vCPUs (AMD EPYC, Intel Xeon).", "optB88-vdW single point on a slab in our DFT code, with a search for lower electronic states, 2 runs (56 to 71 atoms): 52 to 68 s each on 16 vCPUs (AMD EPYC, Intel Xeon).", "RPBE single point on a slab in our DFT code, with a search for lower electronic states, 2 runs (56 to 71 atoms): 29 to 80 s each on 16 vCPUs (AMD EPYC, Intel Xeon).", "searches for saddles and their ends with a learned potential, and not DFT (71 atoms): 18 s on one shared H100.", "rev-vdW-DF2 force constants of an adsorbate by finite differences in our DFT code, 3 runs (71 atoms): 448 to 859 s each on 16 vCPUs (AMD EPYC, Intel Xeon)."]}